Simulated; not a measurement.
{"material": "amorphous Si₈₇Zr₁₃ oxide", "family": "silicate glasses and oxynitrides", "design": {"base": "Si", "second": "Zr", "second_percent": 13, "third": null, "third_percent": 0, "fourth": null, "fourth_percent": 0, "nitrogen": 0}, "nominal_atomic_percent": {"O": 66.67, "Si": 29.0, "Zr": 4.33}, "method": "The learned potential PET-MAD-S 1.6 cooled 6 melts of about 100 atoms (starting temperature 4300 to 4500 K) at 94 to 99 K/ps, with its pressure corrected to DFT's, to 45% of their starting temperature, and then to 300 K in a few ps. r²SCAN+rVV10 then relaxed each glass's atoms and volume at 0 K. Springs kept the hot anions from pairing. So fast a quench leaves more disorder than a real glass has, and the composition may really crystallise or unmix. VASP then calculated the cells in r²SCAN+rVV10 at one k-point, without spin. A cell counts as relaxed if no force is over 0.15 eV/Å. A learned potential proposes how the ions follow a strain or a field, and directions in which it slides are pinned. That can leave one cell's modulus a fifth too high. The moduli are Voigt's averages, an upper bound. Neighbours are counted within 1.32 times the cation's usual distance to its three nearest anions, and their means are over the cations. The mean bond length averages each kind of bond's median. The formation energy is from the elements' crystals and molecules, whose runs had their own cutoff and k-meshes, with no correction. The electrons' responses are plain r²SCAN's. The spectrum is of independent electrons on a finer mesh, with the empty bands raised by HSE06's shift. Tauc's line is fitted where α is 30,000 to 100,000 per cm, and no gap is given where it ends well below the cells' lowest transitions. The index is at 633 nm, from ε∞ in a finite field, with that spectrum's dispersion.", "check_against_measurements": {"summary": "Against measurements on dense films and bulk glasses of oxides and oxynitrides, this method's mean error, and its root-mean-square error in a change, were: density 1% low and 5% (45 cases); Young's modulus 18% low and 21% (29 cases); index 1% high and 3% (34 cases); dielectric constant κ 3% low and 37% (76 cases); Tauc gap 13% low and 23% (31 cases, and 1 with no value). Over amorphous materials of all sorts, they were 1% high and 2% for 50 bond lengths, and 1% high and 13% for 53 coordination numbers. No formation energy or thermal conductivity was compared.", "properties": {"density": {"bar": "met", "least_change_taken_as_resolved": "12%"}, "Young's modulus": {"bar": "missed, with an error in a change of 21% (23% among films), against a bar of 11% and 64% for predicting no change", "least_change_taken_as_resolved": "26%"}, "refractive index": {"bar": "missed, with an error in a change of 4.1% among films, against a bar of 3.5% and 19% for predicting no change", "least_change_taken_as_resolved": "7%"}, "dielectric constant κ": {"bar": "missed, with an error in a change of 37% (45% among films), against a bar of 15% and 90% for predicting no change", "least_change_taken_as_resolved": "57%"}, "Tauc gap": {"bar": "missed, with an error in a change of 23%, against a bar of 9% and 39% for predicting no change", "least_change_taken_as_resolved": "26%"}, "mean bond length": {"bar": "missed, with an error in a change of 2.7% among films, against a bar of 2% and 22% for predicting no change", "least_change_taken_as_resolved": "4%"}, "mean coordination number": {"bar": "missed, with an error in a change of 13% (15% among films), against a bar of 10% and 69% for predicting no change", "least_change_taken_as_resolved": "17%"}}}, "density_g_per_cm3": {"mean": 2.524, "standard_error": 0.061, "cells": 6}, "youngs_modulus_gpa": {"mean": 59.307, "standard_error": 2.833, "cells": 6}, "refractive_index": {"mean": 1.527, "standard_error": 0.015, "cells": 4}, "static_dielectric_constant": {"mean": 4.67, "standard_error": 0.175, "cells": 4}, "tauc_gap_ev": {"mean": 6.395, "standard_error": 0.107, "cells": 4}, "mean_coordination": {"mean": 4.105, "standard_error": 0.029, "cells": 6}, "mean_bond_length_angstrom": {"mean": 1.678, "standard_error": 0.007, "cells": 6}, "formation_energy_ev_per_atom": {"mean": -3.037, "standard_error": 0.007, "cells": 6}, "reuss_lower_bound_on_youngs_modulus_gpa": 44.894, "neighbours": {"O": {"Si": {"number": 1.74, "median_distance_angstrom": 1.62}, "Zr": {"number": 0.312, "median_distance_angstrom": 2.003}}, "Si": {"O": {"number": 4.0, "median_distance_angstrom": 1.62}}, "Zr": {"O": {"number": 4.808, "median_distance_angstrom": 2.003}}}, "spectrum": {"note": "Near and below the gap it includes the defect states that so fast a quench leaves.", "photon_energy_ev": [5.4, 5.9, 6.4, 6.9, 7.4, 7.9, 8.4, 8.9, 9.4], "epsilon_2": [0.0, 0.001, 0.048, 0.161, 0.557, 0.796, 0.91, 0.904, 1.074]}, "notes_on_the_results": {"remarks": ["HSE06's highest filled and lowest empty levels at Γ, which may be a defect's, lie 5.96, 6.28, 6.58, 5.66 eV apart in the cells. It puts the six levels on each side of the gap 1.22 eV further apart, on average, than r²SCAN does.", "Tauc's line is fitted to the cells' mean r²SCAN spectrum of independent electrons, raised by that much, where α is 30,000 to 100,000 cm⁻¹. α first reaches 10,000 cm⁻¹ at 6.45 eV and 100,000 cm⁻¹ at 7.30 eV.", "The cells' own indices are 1.535, 1.566, 1.501, 1.505, and those cells' mean density is 2.497 g/cm³."]}, "run_times": ["melt and quench on the learned potential PET-MAD-S 1.6 (with VASP's single points, to correct its pressure), 6 runs (99 to 102 atoms): 4,664 to 5,002 s each on 4 vCPUs (AMD EPYC).", "r²SCAN+rVV10 relaxation in VASP, 6 runs (99 to 102 atoms): 173 to 845 s each on 16 vCPUs (AMD EPYC).", "r²SCAN response to a field in VASP, 4 runs (99 to 102 atoms): 1,147 to 3,288 s each on 16 vCPUs (AMD EPYC, Intel Xeon).", "r²SCAN response to a field in VASP (again, by damped steps, as the Born charges had missed their sum rule), 3 runs (99 to 102 atoms): 1,441 to 2,488 s each on 16 vCPUs (AMD EPYC).", "r²SCAN+rVV10 force constants in VASP, 4 runs (99 to 102 atoms): 431 to 773 s each on 16 vCPUs (AMD EPYC, Intel Xeon).", "r²SCAN+rVV10 elastic constants in VASP, 6 runs (99 to 102 atoms): 468 to 1,109 s each on 16 vCPUs (AMD EPYC, Intel Xeon).", "HSE06 levels in VASP, 4 runs (99 to 102 atoms): 103 to 187 s each on 16 vCPUs (AMD EPYC).", "r²SCAN optical spectrum in VASP, 4 runs (99 to 102 atoms): 391 to 796 s each on 16 vCPUs (AMD EPYC, Intel Xeon)."]}